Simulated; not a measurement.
{"title": "On α-cristobalite SiO₂(101) with 4.9 F per nm², one Si atom takes 1 OCH₃ in exchange for the surface's halide", "sort": "ligand exchange", "process": "A model of a step in thermal atomic layer etching. Materials and reagents are varied systematically, so this pair needn't be a known or workable etch.", "surface": "α-cristobalite SiO₂(101) with 4.9 F per nm². The reacting atom is one of the top Si atoms, chosen for its bonds to F. It starts with 3 O and 1 F as neighbours, of which 1 F is terminal.", "notation": "Each energy is that of its equation's right side less the left, so it's negative where energy is released. What isn't in square brackets is a gas.", "series": [{"series": "On fluorides and fluorinated surfaces, a metal atom takes 1 OCH₃ in exchange for the surface's halide", "what_changes": "the surface", "here": "α-cristobalite SiO₂(101) with 4.9 F per nm²"}, {"series": "On α-cristobalite SiO₂(101) with 4.9 F per nm², one Si atom takes 1 of an anionic ligand in exchange for the surface's halide", "what_changes": "the ligand", "here": "OCH₃"}], "method": {"slab": "The slab was cut from the bulk crystal, with two sheets of tetrahedra. Its lowest layers are held at the bulk's places, and their cut bonds are capped with H. Its top was annealed with the learned potential PET-MAD-S 1.6, and r²SCAN+rVV10 then chose among several forms. For this record DFT relaxed all but the 40 held atoms of the slab's 104 (Si₃₂H₈O₅₆F₈), in a periodic cell of 12.86 by 12.86 Å at 99° (1.63 nm²) that is 27.5 Å high.", "dft": "Plane-wave PAW DFT in our DFT code, with a cutoff of 570 eV (around which the plane waves fade out), the Γ point alone, Gaussian smearing of 0.02 eV and a dipole correction. Each gas is one molecule in a box, at the same cutoff. Structures were converged on r²SCAN+rVV10's own forces, to 0.03 eV/Å unless a doubt says otherwise, by our optimiser, in which a learned potential only chooses the next point. Each energy is then a single point with a search for lower electronic states, magnetic ones included. The values in HSE06-D3(BJ), rev-vdW-DF2, RPBE and ωB97M-V are such single points on r²SCAN+rVV10's structures, and not those methods' own minima or saddles. RPBE has no dispersion term, so can put a state that dispersion binds, as it does a large adsorbed molecule, far too high.", "search": "Each changed surface was searched with the potential PET-MAD-S 1.6, learned from r²SCAN without spin, with D3(BJ) added, in 144 relaxations from random starts, short hot dynamics, ligands placed anew and hops of anions. Only forms in which every ligand is whole and bonded to the reacting atom, and no other metal atom has moved by over 1.6 Å, were counted. Molecules' shapes and spins were searched with the learned potential OrbMol-v2. DFT relaxed the lowest one or few of each, and its own lowest is given. A lower form may exist."}, "known_errors": ["This sort missed our check against the temperatures at which chlorosilanes and TiCl₄ begin to etch fluoride powders, which tests only an order. Over 17 cases, the energy of an atom's whole removal from one flat face in r²SCAN+rVV10 put 28 of 38 like pairs (74%) in the measured order, where the mark was 75% and chance gives 50%. Those cases rest on seven slabs, and no other ligand or sort of surface was tested.", "A search with twice the effort and another seed led DFT to a form of one of the changed surfaces over 0.1 eV lower in 11 of 46 repeated cases (by up to 1.33 eV). Those repeats were made without any deeper search. On halides, slabs with 1.5 to 2.1 times the atoms changed 12 cases' energies by 0.076 eV on average (2.1% of their mean size), and by at most 0.22. VASP, on the same structures and where it found the same total moments, changed 26 cases' energies by 0.035 eV on average (1.3% of their mean size), and by at most 0.18. A finer k-mesh changed 24 cases' energies by 0.007 eV on average (0.2% of their mean size), and by at most 0.08.", "With two or more ligands on the atom, one search alone can miss a far lower form. ", "Molecules and crystals passed our check of the changes between like cases, against measured or tabulated enthalpies, which include the vibrations that these energies lack. r²SCAN+rVV10's mean errors, with their shares of the enthalpies' mean size, were 0.17 eV (5%) for 19 sublimations of halides, 0.10 eV (9%) for 13 gaseous dimers and adducts, 0.31 eV (33%) for 9 gas reactions that each exchange two to four F for Cl (half of it from InF₃ alone) and 0.33 eV (35%) for 4 reactions that form gaseous acetylacetonates. In the first two groups its values mostly lie above the enthalpies. On r²SCAN+rVV10's structures the four shares were 4, 8, 50 and 52% in HSE06-D3(BJ); 11, 10, 39 and 46% in rev-vdW-DF2; 43, 42, 41 and 53% in RPBE; 4, 5, 35 and 24% in ωB97M-V.", "Energies are electronic ones, extrapolated to no smearing, with no zero-point, thermal or entropy terms and no spin–orbit coupling. They hold for this slab and coverage, and the slab's size wasn't varied for this case.", "These are differences between minima. No barrier was calculated, nor any decomposition of the ligands, and each gas is the one written molecule, though some would condense or form larger ones."], "values": [{"quantity": "energy to take up the last ligand from its acid", "definition": "[the starting surface] + CH₃OH → [the surface with 1 OCH₃ on its Si atom and 1 F fewer] + HF", "eV": {"r²SCAN+rVV10": 0.28, "HSE06-D3(BJ)": 0.22, "rev-vdW-DF2": 0.23, "RPBE": 0.43, "ωB97M-V": 0.22}, "agreement": "The 4 methods with dispersion agree on the sign, and span 0.06 eV, or 21% of r²SCAN+rVV10's value. RPBE, without dispersion, has the same sign as r²SCAN+rVV10."}, {"quantity": "energy to take up the last ligand from another reagent", "definition": "[the starting surface] + Si(CH₃)₃(OCH₃) → [the surface with 1 OCH₃ on its Si atom and 1 F fewer] + SiF(CH₃)₃", "eV": {"r²SCAN+rVV10": -0.27, "HSE06-D3(BJ)": -0.29, "rev-vdW-DF2": -0.27, "RPBE": -0.19, "ωB97M-V": -0.29}, "agreement": "The 4 methods with dispersion agree on the sign, and span 0.02 eV, or 7% of r²SCAN+rVV10's value. RPBE, without dispersion, has the same sign as r²SCAN+rVV10."}], "states": {"about": "All of these are r²SCAN+rVV10's, unless a key names another method. An atom's number is its place in the cell, and a bonded neighbour is any atom within about 1.3 times the sum of the covalent radii. A slab's gap and edges are those of the whole thin slab at its k-points, surface states and underside included, so they aren't the material's own. The dipole is the whole cell's, and is positive where its positive end is on top. Numbers differ from state to state. Positions are those of the reacting atom, its ligands and their bonded neighbours, or of the atoms around a vacancy, with the vacuum along +z.", "each": [{"state": "the starting surface", "formula": "Si₃₂H₈O₅₆F₈", "bonded_neighbours_Å": {"Si82": "F102 1.57, O86 1.61, O80 1.61, O58 1.62"}, "bonds_that_tie_it_to_the_surface_Å": {"Si82": [1.61, 1.61, 1.62]}, "bader_charges_e": {"Si82": 3.37}, "gap_eV": {"r²SCAN+rVV10": 7.07, "HSE06-D3(BJ)": 8.23}, "band_edges_from_the_vacuum_eV": {"r²SCAN+rVV10": {"highest_filled": -9.39, "lowest_empty": -2.32}, "HSE06-D3(BJ)": {"highest_filled": -10.29, "lowest_empty": -2.06}}, "dipole_e_Å": -1.07, "positions_Å": "O58 3.66 1.54 11.73; O80 2.19 3.58 12.39; Si82 3.50 2.74 12.79; O86 4.80 3.69 12.83; F102 3.30 2.15 14.23"}, {"state": "the surface with 1 OCH₃ on its Si atom and 1 F fewer", "formula": "Si₃₂CH₁₁O₅₇F₇", "other_starts_relaxed_by_dft_lie_higher_by_eV": [0.03], "bonded_neighbours_Å": {"Si82": "O104 1.60, O80 1.62, O86 1.62, O58 1.63"}, "bonds_that_tie_it_to_the_surface_Å": {"Si82": [1.62, 1.62, 1.63]}, "ligands'_bonds_to_metal_atoms_Å": ["OCH₃: O104–Si82 1.60"], "rise_from_its_starting_place_Å": 0.04, "bader_charges_e": {"Si82": 3.35, "O104": -1.43, "sum over the ligands": -0.81}, "gap_eV": {"r²SCAN+rVV10": 5.98, "HSE06-D3(BJ)": 7.13}, "band_edges_from_the_vacuum_eV": {"r²SCAN+rVV10": {"highest_filled": -7.99, "lowest_empty": -2.01}, "HSE06-D3(BJ)": {"highest_filled": -8.88, "lowest_empty": -1.74}}, "dipole_e_Å": -0.78, "positions_Å": "O58 3.67 1.55 11.73; O80 2.20 3.60 12.39; Si82 3.49 2.73 12.84; O86 4.81 3.66 12.84; O104 3.21 2.16 14.31; C105 4.16 1.56 15.18; H106 3.75 1.59 16.19; H107 5.10 2.11 15.17; H108 4.34 0.52 14.90"}, {"state": "CH₃OH", "formula": "CH₄O", "bonded_neighbours_Å": {"H1": "O2 0.96"}, "bader_charges_e": {"H1": 0.56, "O2": -1.11}}, {"state": "HF", "formula": "HF", "bonded_neighbours_Å": {"H1": "F2 0.92"}, "bader_charges_e": {"H1": 0.72, "F2": -0.72}}, {"state": "Si(CH₃)₃(OCH₃)", "formula": "SiC₄H₁₂O", "bonded_neighbours_Å": {"Si1": "O14 1.65, C6 1.86, C10 1.87, C2 1.87"}, "bader_charges_e": {"Si1": 3.05, "C10": -0.73, "O14": -1.42}}, {"state": "SiF(CH₃)₃", "formula": "SiC₃H₉F", "bonded_neighbours_Å": {"Si1": "F2 1.61, C11 1.86, C3 1.86, C7 1.86"}, "bader_charges_e": {"Si1": 3.06, "F2": -0.88, "C11": -0.75}}]}, "run_times": ["r²SCAN+rVV10 relaxation in our DFT code, with the learned potential PET-MAD choosing the steps, 3 runs (104 to 108 atoms): 38 to 53 s each on 16 vCPUs (AMD EPYC).", "r²SCAN+rVV10 single point in our DFT code, with a search for lower electronic states, 3 runs (104 to 108 atoms): 51 to 75 s each on 16 vCPUs (AMD EPYC).", "search for low forms with the learned potential PET-MAD and D3(BJ) (104 atoms): 2,280 s on 32 vCPUs (AMD EPYC).", "rev-vdW-DF2 single point in our DFT code, with a search for lower electronic states, 2 runs (104 to 108 atoms): 32 to 37 s each on 16 vCPUs (AMD EPYC).", "RPBE single point in our DFT code, with a search for lower electronic states, 2 runs (104 to 108 atoms): 24 to 31 s each on 16 vCPUs (AMD EPYC).", "HSE06-D3(BJ) single point in our DFT code, with a search for lower electronic states (104 atoms): 127 s on 16 vCPUs (AMD EPYC).", "ωB97M-V single point in our DFT code, with a search for lower electronic states (104 atoms): 360 s on 16 vCPUs (AMD EPYC).", "search for low forms with the learned potential PET-MAD and D3(BJ) (108 atoms): 839 s on 16 vCPUs (Intel Xeon).", "HSE06-D3(BJ) single point in our DFT code, with a search for lower electronic states (108 atoms): 17 s on one H100.", "ωB97M-V single point in our DFT code, with a search for lower electronic states (108 atoms): 33 s on one H200.", "search for a molecule's low forms with the learned potential OrbMol-v2, 4 runs (2 to 18 atoms): 9 to 34 s each on 8 vCPUs (AMD EPYC, Intel Xeon).", "r²SCAN+rVV10 relaxation of a molecule in our DFT code, with the learned potential OrbMol-v2 choosing the steps, 4 runs (2 to 18 atoms): 12 to 24 s each on 16 vCPUs (AMD EPYC).", "r²SCAN+rVV10 single point of a molecule in our DFT code, with a search for lower electronic states, 4 runs (2 to 18 atoms): 32 to 57 s each on 8 vCPUs (AMD EPYC).", "rev-vdW-DF2 single point of a molecule in our DFT code, with a search for lower electronic states, 4 runs (2 to 18 atoms): 18 to 36 s each on 8 vCPUs (AMD EPYC).", "RPBE single point of a molecule in our DFT code, with a search for lower electronic states, 4 runs (2 to 18 atoms): 9 to 18 s each on 8 vCPUs (AMD EPYC).", "HSE06-D3(BJ) single point of a molecule in our DFT code, with a search for lower electronic states, 3 runs (2 to 14 atoms): 19 to 38 s each on 8 vCPUs (AMD EPYC).", "ωB97M-V single point of a molecule in our DFT code, with a search for lower electronic states, 2 runs (2 to 6 atoms): 66 to 80 s each on 8 vCPUs (AMD EPYC).", "HSE06-D3(BJ) single point of a molecule in our DFT code, with a search for lower electronic states (18 atoms): 10 s on one H200.", "ωB97M-V single point of a molecule in our DFT code, with a search for lower electronic states, 2 runs (14 to 18 atoms): 18 to 20 s each on one H200.", "a run of our DFT code that needed more memory (14 atoms): 55 s on 8 vCPUs (AMD EPYC)."]}